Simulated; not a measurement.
{"formula": "ScCu2", "space_group": "I4/mmm", "property": "plasma frequency and Fermi velocity", "method": {"name": "r²SCAN", "program": "Our DFT code and BoltzTraP2 26.3.1", "known_error": "In our tests on 28 metals, its plasma frequencies missed the measured ones by 13% in the median and were mostly too high, most of all in the magnets Fe and FeSn, at 1.7 and 2.6 times the measured."}, "notes": ["BoltzTraP2 interpolated the bands from 387 irreducible k-points. The sums over the Fermi surface are at 300 K, without spin–orbit coupling. The plasma frequency is Drude's, unscreened. All electrons are taken to have one mean free path λ, which isn't calculated. Correlations that make electrons heavier are left out."], "caution": "The crystal's structure or ground state is in some doubt; see the notes after the results.", "values": {"plasma_frequency_eV": 4.71, "rms_fermi_velocity_1e5_m_per_s": 5.87, "resistivity_times_mean_free_path_1e-16_ohm_m2": 14.0, "lowest_plasma_frequency_eV": 4.18, "highest_plasma_frequency_eV": 4.95, "resistivity_times_mean_free_path_along_best_axis_1e-16_ohm_m2": 13.2, "resistivity_times_mean_free_path_along_worst_axis_1e-16_ohm_m2": 16.0}, "structure": {"cell": {"a": 3.269, "c": 8.327}, "sites": [["Sc", "2a", 0, 0, 0], ["Cu", "4e", 0, 0, 0.3253]], "relaxed_in": "r²SCAN", "starting_structure": "a calculated one from the Materials Project"}, "ground_state": {"method": "r²SCAN", "program": "our DFT code", "energy_above_hull_meV_per_atom": 0, "magnetic_order": "none"}, "notes_on_the_results": {"notes": ["The plasma frequency is 4.95 eV in the ab plane and 4.18 along c, with a root mean square of 4.71.", "The resistivity times λ is 13.2 × 10⁻¹⁶ Ω m² in the ab plane and 16.0 along c, with a harmonic mean of 14.0.", "The remaining notes are on the crystal's structure and ground state.", "Only estimates put some other structures of this formula higher, so one may still be lower. They rest partly on a stored DFT result in VASP's r²SCAN, shifted by a fit to the scale of our DFT code's r²SCAN, and partly on a structure that a learned potential relaxed, and DFT didn't."]}, "run_times": {"this_property": ["Our DFT code, r²SCAN single point with band energies, 3 runs (3 atoms, 972 k-points): from 3 s (bands at 153 k-points) to 5 s (bands at 387 k-points) on 4 vCPUs (AMD EPYC), summing to 12 s.", "BoltzTraP2, band interpolation and Boltzmann transport, 2 runs (3 atoms, 2 bands): 7 s (153 irreducible k-points) and 7 s (387 irreducible k-points) on 4 vCPUs (Intel Xeon).", "Together these used 1.7 vCPU-minutes."]}}